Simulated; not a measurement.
{"formula": "NbO2", "space_group": "P2_1/c", "property": "effective masses", "method": {"name": "r²SCAN without spin–orbit coupling or phonons, as the bare bands' conductivity masses, averaged over each edge's carriers at 300 K", "program": "The DFT code and BoltzTraP2 26.3.1"}, "notes": ["A carrier's mass is the harmonic mean over directions.", "The distance to the next band is the least at one k-point, among the states within 0.1 eV of the edge.", "Coordinates of k are in the reciprocal axes of the conventional cell."], "caution": "Some of these results are doubtful; see the notes after them.", "values": {"electron_mass_mₑ": 1.7, "electron_masses_by_direction_mₑ": {"at 18° from a": 1.1, "at 18° from the normal to the ab plane": 1.6, "along b": 4.1}, "electron_density_of_states_mass_mₑ": 6.1, "effective_density_of_conduction_states_at_300_K_per_cm3": 3.7e+20, "conduction_bottom_at": "near k = (0.13, 0.19, −0.28)", "distance_to_the_next_conduction_band_eV": 0.0, "hole_mass_mₑ": 3.9, "hole_masses_by_direction_mₑ": {"at 23° from a": 1.9, "at 23° from the normal to the ab plane": 7.2, "along b": 10}, "hole_density_of_states_mass_mₑ": 6.1, "effective_density_of_valence_states_at_300_K_per_cm3": 3.8e+20, "valence_top_at": "near k = (0.4, 0, −0.18)", "distance_to_the_next_valence_band_eV": 0.0}, "measured": ["Measured on NbO2 (I41/a): electron mass 13 m_e."], "structure": {"cell": {"a": 5.663, "b": 5.284, "c": 9.724, "beta": 93.97}, "sites": [["Nb", "4e", 0.1252, 0.0908, 0.3745], ["Nb", "4e", 0.3751, 0.6614, 0.3697], ["O", "4e", 0.1078, 0.0347, 0.7721], ["O", "4e", 0.1537, 0.694, 0.0101], ["O", "4e", 0.3604, 0.1974, 0.9884], ["O", "4e", 0.4168, 0.5184, 0.7669]], "relaxed_in": "r²SCAN", "starting_structure": "a guess, made by putting other elements into another crystal's structure, and relaxing or resizing it with learned potentials"}, "ground_state": {"method": "r²SCAN", "program": "dft", "energy_above_hull_meV_per_atom": 38, "magnetic_order": "none"}, "notes_on_the_results": {"notes": ["HSE06 puts the conduction bottom near k = (0, 0.2, 0), so the electrons' masses may differ from these.", "The gap of these bands, 0.37 eV, is well under HSE06's with spin–orbit coupling, 1.01, so their edges may be other states than the real ones, or have other shapes.", "The remaining notes are on the crystal's structure and ground state.", "The crystal lies 38 meV per atom above another structure of this formula, one from the Materials Project in space group I4_1/a.", "In r²SCAN, a gap as narrow as this crystal's is often half the real one, or less."], "on_the_method": {"known_error": "We have no test on bands as narrow as its holes', whose masses depend strongly on the functional, and whose real carriers often hop as small polarons."}}, "run_times": {"this_property": ["r²SCAN single point with band energies, 7 runs (24 atoms, 90 k-points): from 6 s (bands at 1 k-point) to 24 s (bands at 320 k-points) on 16 vCPUs, summing to 2.1 min.", "BoltzTraP2, band interpolation and Boltzmann transport (24 atoms, 6 bands, 612 irreducible k-points): 31 s on 4 vCPUs (Intel Xeon).", "Together these used 36 vCPU-minutes."]}}